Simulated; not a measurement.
{"film": "Ru", "face": "Ru(0001)", "precursor": "RuOF4", "co_reactants": ["Zn(C2H5)2"], "about": "A calculated cycle of thermal atomic layer deposition (ALD), in growth on one face of the film itself, so it says nothing of nucleation on another material. Its values are calculated, and use a measurement only where they say so. The precursor and the process may never have been tried, and volatility wasn't calculated. * marks an adsorbed species, (g) a gas and (s) a solid. Formulas show which atoms are joined, and no multiple bonds.", "caveat": "In rev-vdW-DF2's tests of this slab with Cl, CO and an adatom, a finer k-mesh than the energies' moved an energy of adsorption by up to 0.01 eV (0.5%), a wider cell (where the site was the same) by 0.01 eV (0.6%), and more held layers by 0.07 eV (3.3%), where the percentages are of those energies' mean size.", "series": ["Thermal ALD on Ru(0001) with Zn(C2H5)2, in which the metal's precursor changes", "Thermal ALD on Ru(0001) from RuOF4, in which the co-reactant changes", "Thermal ALD from RuOF4 and Zn(C2H5)2, in which the film or its face changes"], "conditions": "RuOF4 at 10 Pa for 2 s, then Zn(C2H5)2 at 100 Pa for 10 s, each followed by 5 s in vacuum.", "method": {"slab": "The slab was cut from the crystal at rev-vdW-DF2's lattice (a = 2.711, c = 4.276 Å), and is 6.4 Å thick, with its lowest 50% of atoms held.", "dft": "Plane-wave PAW DFT in our DFT code. Each adsorbed fragment and each step was calculated alone on a slab about 11 to 14 Å wide. Learned potentials proposed poses and paths, and rev-vdW-DF2 gave the structures and the adsorbates' harmonic vibrations. r²SCAN+rVV10, optB88-vdW and RPBE are single points on those. optB88-vdW is close kin to rev-vdW-DF2, so their agreement shows little. RPBE has no dispersion, and can leave a molecule unbound on those structures, which acts as a false barrier to its landing, so its kinetics means little for bulky precursors.", "network": "The steps were listed by rule: the loss of each ligand, the scissions of small fragments, chosen transfers of H and of ligands, and the ways to volatile products. A step outside that list may be faster. A metal complex or silane that any of our cycles doses is taken only in the pose in which it lands, even where a step makes it on the face. Some have a form that is lower by 0.2 to about 2 eV, so such a step can be far too slow. No step here joins C* to C2*, which can matter. The co-reactant by itself runs on all this cycle's steps, which depend on the precursor's ligands, so its own deposit, and whether growth counts as self-limited, can differ greatly between cycles on one face.", "rates": "Harmonic transition-state theory, on the adsorbates' own modes less a saddle's lowest, with those under 50 cm⁻¹ raised to that, and ideal gases with their full entropy. There's no tunnelling, and equivalent paths count once. Diffusion and a molecule's landing in its adsorbed state are assumed to have no barrier. An atom joins or leaves a solid, with no barrier, as a bare adatom. On a flat face a lone one usually lies well above the solid, so the last ligand may leave more easily at a real step or island. A metal atom can also do so with one of the face's O, as at a kink, and in a further run with one halogen. Either can give etching, which may or may not be real. Where DFT's layers of a compound film's own elements, or of Al or Zn, gather into islands, atoms also pass straight between those and the solids, which can speed etching as well as growth, though a step's values are a lone adatom's. Other atoms first have to leave theirs.", "simulation": "Our own mean-field rate equations, with 15 sites a nm² and nothing fitted to measurements, ran from the clean face for up to 100 cycles. Residues can go on building up for thousands, so even a growth that isn't marked as still changing may later fall, or stop. By-products never return, one with a metal, Si or B but no C or H leaves no faster than its vapour pressure in that functional allows (where it isn't also a reactant, and the calculated solids and 100 Pa of O2 can make it up; RPBE's is often many powers of ten above the others', and can give false etching), and the face keeps its structure. In a cycle, residues stay on top and block the face, and a solid that their chemical potentials favour is only noted. The precursor was also run by itself, on the steps that all its cycles on this face share, and once more with its metal's carbides, nitrides, oxides and phosphides free to grow and one atomic layer of the film within reach. Any carbon of its own can also become graphite, with no barrier, in a third such run, and in no other. In those three its own O, and its N except on a nitride, are crowded as its other fragments are. No other solid has a surface of its own, so the model can miss the growth of an oxide that ends a real window. The cycles ended sooner only where they repeated exactly, or were very slow to integrate. Any others are marked as still changing if their deposit varied by over 5% plus 0.005 atoms a nm² in the last 30, unless they swing. A swing's mean can depend on the time steps. Bare foreign adatoms that are under 1e-20 a site name no solid, unless the face also holds islands of them, or bare carbon chains. A gas whose solids weren't calculated is assumed to have another halide's vapour pressure: RuF3 takes RhF3's, RuF4 takes RhF4's, RuOF3 takes MoOF3's, RuOF2 takes MoOF2's and RuOF takes MoOF's. In rev-vdW-DF2 at 300 °C, 37 pairs of one metal's like chlorides, bromides and iodides, of which at least one was under 100 Pa, differed by a mean 0.8 powers of ten (6% of the free energy of vaporisation), and Mo's and Rh's fluorides by up to 4.", "crowding": "A fragment's binding weakens as in DFT's layers of it, or of one with the same two or more atoms other than H, and steeply beyond the densest, which a small cell can make too sharp for a large ligand. Any other, and NH3, is raised by the layer's spreading pressure times its van der Waals footprint, and if it's volatile by at most its binding. Any attraction in DFT's layers is left out, unless single atoms gather into islands. A gas with a calculated vapour pressure counts as volatile above 1e-4 Pa, a sharp switch that can itself start or stop the growth. Only this cycle's own layers lend their curves, so another cycle on this face may crowd the same fragment differently. A molecule that may lie on top of the layer takes almost no room, so one that evaporates slowly can pile up past a layer. A metal complex's saddle is raised as its reactants are, and any other by the mean of its two sides. There are no hydrogen bonds between unlike species, so NH3 and H2O are hindered too much. In 5678 of our rev-vdW-DF2 calculations of a fragment or a saddle in a layer of another, made after this rule was chosen, the mean rise was 0.52 eV, and 0.80 eV by this rule, whose mean error was 0.50 eV (77% of the rises' mean size). 40% of those layers were of O, CO, Cl or F, and 75% on pure metals. A full layer can jam, since a step's products need their whole size in it, which can give a false lack of growth. Growth can be very sensitive to those sizes: making one residue 7% smaller cut one cycle's a hundredfold, and giving fragments that differ only in H their own sizes, in place of one, moved some onsets by over 200 K, in several functionals alike. The model also assumes that H crowds only H, that bare metal atoms crowd only each other, that a co-reactant's own O, N, halogen, Si, B, Al or Zn species crowd only each other (but for O beside a halide or oxide precursor), and that all the rest crowd each other. In DFT's layers those groups do crowd each other. The assumption stands in for a real layer's defects and for reactions on top of it, so the groups' amounts can add up to more than a real face holds. One further run has a single group."}, "checks_against_measurements": ["This model missed our pass mark against published processes (70% of each outcome right, and temperatures within 50 K, better than guessing their median and 75% in order). So did an earlier version, whose cases guided its changes. It ran at its own doses, on flat faces, and is fitted to no case, but wasn't built blind to any. Growth counted, self-limited or not, at any temperature that the paper tried, unless one foreign solid stayed favoured. The figures are rev-vdW-DF2's. Its new cases are too few for a pass. Of 6 processes that grew the metal, it grew it in 3, but all of those are just old cases with one more dose. In 6 that grew an oxide or a nitride, it grew no metal, but nothing else either. For 7 precursors, its temperatures of decomposition were a mean 219 K from the published ones (42% of the absolute temperature; +162 K with its sign), or 120 K (23%; +40 K) if their carbon can become graphite, against 85 K for guessing their median. Many of the published ones are only upper bounds, and one is disputed. On the old cases, which are no test of the changes, it grew the metal in 19 of the 24 that did (RPBE in 4, and rev-vdW-DF2 in 2 if every adsorbate crowds every other), and wrongly in 3 of the 11 that didn't. It was off by 78 K (16%; +58 K) in 18 lowest reported temperatures of growth, against 47 K for guessing, and by 267 K (50%; +255 K) in 8 of decomposition, or 126 K (24%; +37 K) with graphite, against 86 K. Temperatures outside 50 to 650 °C count as those ends, and without graphite 9 of the 15 precursors didn't decompose below 650 °C. Most of the processes that grew the metal burn the ligands of Ru, Rh or Ir, and none confirms the model's growth from a chloride, or of a silicide or an aluminide.", "Against the tabulated enthalpies of 26 whole reactions of 12 precursors (halides, carbonyls and RuO₄), for each molecule of precursor, the mean absolute error was 1.57 eV (47% of the mean size) in rev-vdW-DF2, 1.59 (47%) in r²SCAN+rVV10, 1.94 (57%) in optB88-vdW and 1.76 (52%) in RPBE. Every one was too far uphill in every method, so the methods' spread doesn't show this error. VASP repeated three of them in all but RPBE, and was a further 0.05 to 0.36 eV uphill (2% to 13% of the error). In rev-vdW-DF2, 93 differences between them of over 0.3 eV (5.1 on average) were 15% off, and 95% had the right sign. So rev-vdW-DF2 missed our pass mark (0.5 eV and 15%). For 3 that burn two precursors' ligands, the mean absolute error was 5.53 eV (8.9% of the mean size) in rev-vdW-DF2, 4.46 (7.1%) in r²SCAN+rVV10, 5.67 (9.1%) in optB88-vdW and 4.88 (7.8%) in RPBE. So rev-vdW-DF2 missed our pass mark (the same).", "Against 15 barriers of small molecules on Ru, Rh, Ir and NiAl, derived from measurements (three are those of functionals that match molecular beams, one of them RPBE), the mean absolute error was 0.41 eV (46% of the mean size) in rev-vdW-DF2, 0.50 (55%) in r²SCAN+rVV10, 0.35 (39%) in optB88-vdW and 0.16 (18%) in RPBE. On average rev-vdW-DF2 put the 7 from the gas 0.56 eV (77%) too low, the 5 splittings on the surface 0.29 eV (31%) too low and the 3 recombinations 0.28 eV (22%) too high. In rev-vdW-DF2, 29 differences between them of over 0.2 eV (0.87 on average) were 58% off, and 86% had the right sign. So rev-vdW-DF2 missed our pass mark (0.2 eV and 25%, with differences under 50% off and 85% right in sign). RPBE met it. Trends between faces are barely tested. No measured case had a halogen, a precursor or a large ligand, or was on Mo or a silicide.", "Against 9 binding energies of H, O and small molecules on Ru, Rh and Ir, derived from measurements, the mean absolute error was 0.33 eV (29% of the mean size) in rev-vdW-DF2, 0.49 (43%) in r²SCAN+rVV10, 0.33 (29%) in optB88-vdW and 0.29 (25%) in RPBE. In rev-vdW-DF2, all of them were too strong. RPBE's error is mostly that of NH₃ and two alkanes, which it binds too weakly or not at all. In rev-vdW-DF2, 7 differences between them of over 0.2 eV (0.61 on average) were 25% off, and 100% had the right sign. So rev-vdW-DF2 missed our pass mark (0.2 eV and 25%, with differences under 50% off and 85% right in sign). Trends between faces are barely tested. No measured case had a halogen, a precursor or a large ligand, or was on Mo or a compound."], "this_network": {"fragments": 71, "steps": {"with a saddle": 121, "with no saddle on their lowest proposed path": 4, "with an estimated top": 3, "dropped, since a fragment of theirs falls apart by itself": 4, "left out for want of a value": 1}, "layers": 13, "left_out": ["RuOF4* + H* → RuOF3* + HF*"]}, "how_steps_are_given": "Each functional's list is the reaction energy and the barrier (electronic, in eV), and log10 of the rate constant per second at 200, 300 and 400 °C. All are for the bare face, and count from reactants that lie apart, so crowding changes them. A rate is the constant times each reactant's coverage, and a landing's is for one site at its dose's pressure. The bonds and the prefactor are rev-vdW-DF2's, and the prefactor goes with the electronic barrier at 300 °C. The lists of fastest steps rank only scissions, chosen transfers and desorption, and not additions or most other reverse steps, which may be faster.", "cycle": {"simulation": "rev-vdW-DF2's at 375 °C", "outcome": "self-limited growth", "its last cycle's balance for each Ru atom, to two figures, without traces but with side reactions, which an endless supply of gas can make huge": "330000 Zn(C2H5)2(g) + 39 RuOF4(g) → Ru(s) + 21 RuF4(g) + 18 RuOF3(g) + 1.3 Zn(C2H5)F(g) + 3.6 ZnF2(g) + 330000 Zn(g) + 5.6 CF2O(g) + 640000 C2H4(g) + 5100 C2H6(g) + 0.67 CO2(g) + 10000 C2H2(g) + 11 CO(g) + 330000 H2(g) + 3.7 H2O(g) + 1.8 HF(g)", "doubt": "On a real face they may stay, or react in another way.", "route": "One closed route along that cycle's net flows, for one unit of Ru. Others run beside it, so its net reaction needn't be the balance.", "net": {"reaction": "3/2 Zn(C2H5)2(g) + RuOF4(g) → Ru(s) + 3/2 ZnF2(g) + 1/2 CF2O(g) + 5/2 C2H6(g) + 1/2 CO(g)", "electronic energy, and free energy at 200, 300 and 400 °C with each gas at 1 bar, in eV": {"rev-vdW-DF2": [-5.17, -6.67, -6.97, -7.27], "r²SCAN+rVV10": [-5.29, -6.79, -7.09, -7.39], "optB88-vdW": [-5.02, -6.53, -6.83, -7.12], "RPBE": [-5.09, -6.59, -6.89, -7.19]}, "agreement": "The functionals agree on the sign at 300 °C, where they differ by up to 0.26 eV, or 4% of its mean size.", "by_other_methods": {"about": "Enthalpy at 298 K, partly from measurement. The gases and the solid's free atoms are in each method, in Gaussians, with rev-vdW-DF2's vibrations. The atoms condense by their elements' measured enthalpies of sublimation (CRC Handbook, 2000), and a compound forms from its elements in rev-vdW-DF2. It has no spin–orbit coupling, whose lowering of a heavy atom would put deposition further downhill. No rate or simulation uses it. Against the tabulated enthalpies of 12 reductions of gaseous halides and oxides by H₂, the mean absolute error was 0.46 eV (20% of the mean size) in ωB97M-V, 0.55 (23%) in ωB97M(2) and 0.35 (15%) in CCSD(T). So ωB97M-V missed our pass mark (0.5 eV and 15%). On the 26 reactions by which the slabs' methods were checked, the mean absolute error was 0.72 eV (21% of the mean size) in ωB97M-V, 0.85 (25%) in ωB97M(2) and 0.32 (9.4%) in CCSD(T). On the 3 that burn ligands, the mean absolute error was 1.68 eV (2.7% of the mean size) in ωB97M-V, 1.68 (2.7%) in ωB97M(2) and 0.32 (2.1%) in CCSD(T) (on the 1 that gave a value). No scored case had Rh or Ir.", "enthalpy_at_25_°C_eV": {"CCSD(T)": -6.87, "ωB97M-V": -7.32, "ωB97M(2)": -6.39}}}, "doses": [{"dose": "RuOF4", "sum": "RuOF4(g) + 3/2 Zn* + 1/2 C2* → Ru(s) + 3/2 ZnF2(g) + 1/2 CF2O(g) + 1/2 CO(g)", "steps": [{"step": "RuOF4(g) → RuOF4*", "rev-vdW-DF2": [-4.61, 0.0, 3.8, 3.7, 3.7], "r²SCAN+rVV10": [-5.4, 0.0, 3.8, 3.7, 3.7], "optB88-vdW": [-4.69, 0.0, 3.8, 3.7, 3.7], "RPBE": [-2.98, 0.0, 3.8, 3.7, 3.7]}, {"step": "RuOF4* → RuOF3* + F*", "rev-vdW-DF2": [-0.41, 0.25, 10.8, 11.2, 11.5], "r²SCAN+rVV10": [-0.43, 0.31, 10.1, 10.7, 11.1], "optB88-vdW": [-0.43, 0.24, 10.8, 11.3, 11.6], "RPBE": [-0.56, 0.14, 11.9, 12.2, 12.4], "bonds_at_the_saddle": "Ru–F 2.35 Å", "log10_prefactor": 13.4}, {"step": "RuOF3* → RuOF2* + F*", "rev-vdW-DF2": [-0.27, 0.34, 9.0, 9.6, 10.0], "r²SCAN+rVV10": [-0.17, 0.49, 7.4, 8.3, 8.9], "optB88-vdW": [-0.21, 0.37, 8.7, 9.4, 9.8], "RPBE": [-0.17, 0.45, 7.8, 8.6, 9.2], "bonds_at_the_saddle": "Ru–F 2.12 Å", "log10_prefactor": 12.6}, {"step": "RuOF2* → RuOF* + F*", "rev-vdW-DF2": [-0.18, 0.21, 10.9, 11.3, 11.6], "r²SCAN+rVV10": [-0.16, 0.29, 10.1, 10.6, 11.0], "optB88-vdW": [-0.19, 0.21, 11.0, 11.4, 11.6], "RPBE": [-0.27, 0.13, 11.8, 12.0, 12.2], "bonds_at_the_saddle": "Ru–F 2.99 Å", "log10_prefactor": 13.2}, {"step": "RuOF* → RuO* + F*", "rev-vdW-DF2": [0.42, 0.83, 4.0, 5.5, 6.6], "r²SCAN+rVV10": [0.41, 0.77, 4.6, 6.0, 7.0], "optB88-vdW": [0.41, 0.82, 4.1, 5.6, 6.7], "RPBE": [0.38, 0.98, 2.4, 4.2, 5.5], "bonds_at_the_saddle": "Ru–F 3.05 Å", "log10_prefactor": 12.8}, {"step": "RuO* → Ru(s) + O*, as at a kink, with no saddle by assumption", "reaction_energy_eV": {"rev-vdW-DF2": -1.85, "r²SCAN+rVV10": -2.03, "optB88-vdW": -1.77, "RPBE": -1.39}}, {"step": "C2* + O* → CCO*", "times": "1/2", "rev-vdW-DF2": [0.15, 2.1, -9.1, -5.2, -2.5], "r²SCAN+rVV10": [0.38, 2.34, -11.6, -7.3, -4.2], "optB88-vdW": [0.06, 2.11, -9.2, -5.3, -2.5], "RPBE": [-0.3, 2.02, -8.3, -4.5, -1.9], "bonds_at_the_saddle": "C–O 1.78 Å", "log10_prefactor": 13.3}, {"step": "CCO* → CO* + C*", "times": "1/2", "rev-vdW-DF2": [-0.63, 0.38, 9.0, 9.6, 10.0], "r²SCAN+rVV10": [-0.81, 0.31, 9.7, 10.2, 10.6], "optB88-vdW": [-0.62, 0.43, 8.4, 9.2, 9.7], "RPBE": [-0.59, 0.44, 8.4, 9.1, 9.6], "bonds_at_the_saddle": "C–C 1.76 Å", "log10_prefactor": 13.0}, {"step": "CO* → CO(g)", "times": "1/2", "rev-vdW-DF2": [2.03, 2.03, -5.3, -1.7, 0.8], "r²SCAN+rVV10": [2.22, 2.22, -7.3, -3.4, -0.6], "optB88-vdW": [1.99, 1.99, -4.8, -1.3, 1.1], "RPBE": [1.65, 1.65, -1.2, 1.7, 3.7], "log10_prefactor": 16.2}, {"step": "Zn* + F* → ZnF*", "times": "3/2", "rev-vdW-DF2": [-0.11, 0.23, 10.4, 10.8, 11.1], "r²SCAN+rVV10": [-0.11, 0.28, 9.8, 10.3, 10.7], "optB88-vdW": [-0.12, 0.21, 10.6, 11.0, 11.3], "RPBE": [-0.46, 0.2, 10.7, 11.1, 11.3], "bonds_at_the_saddle": "Zn–F 2.58 Å", "log10_prefactor": 12.8}, {"step": "ZnF* + F* → ZnF2*", "times": "3/2", "note": "Its lowest proposed path had no saddle. Any further barrier is the height of a pose on that path over the lowest one.", "rev-vdW-DF2": [0.03, 0.26, 10.2, 10.8, 11.2], "r²SCAN+rVV10": [-0.11, 0.26, 10.2, 10.7, 11.2], "optB88-vdW": [0.0, 0.23, 10.5, 11.0, 11.4], "RPBE": [0.24, 0.24, 9.3, 9.8, 10.2], "log10_prefactor": 13.1}, {"step": "ZnF2* → ZnF2(g)", "times": "3/2", "rev-vdW-DF2": [1.83, 1.83, -3.3, -0.1, 2.2], "r²SCAN+rVV10": [2.29, 2.29, -8.3, -4.1, -1.3], "optB88-vdW": [1.88, 1.88, -3.9, -0.5, 1.8], "RPBE": [0.94, 0.94, 6.1, 7.7, 8.8], "log10_prefactor": 16.0}, {"step": "C* + F* → CF*", "times": "1/2", "rev-vdW-DF2": [0.33, 1.3, -1.1, 1.3, 3.0], "r²SCAN+rVV10": [0.53, 1.49, -3.1, -0.3, 1.6], "optB88-vdW": [0.36, 1.32, -1.3, 1.2, 2.9], "RPBE": [0.17, 1.22, -0.2, 2.1, 3.7], "bonds_at_the_saddle": "C–F 1.80 Å", "log10_prefactor": 12.8}, {"step": "CF* + F* → CF2*", "times": "1/2", "rev-vdW-DF2": [1.3, 1.38, -2.1, 0.4, 2.3], "r²SCAN+rVV10": [1.41, 1.51, -3.5, -0.7, 1.3], "optB88-vdW": [1.3, 1.38, -2.1, 0.5, 2.3], "RPBE": [1.23, 1.34, -1.7, 0.8, 2.6], "bonds_at_the_saddle": "F–C 1.75 Å", "log10_prefactor": 12.6}, {"step": "CF2* + O* → CF2O*", "times": "1/2", "rev-vdW-DF2": [0.56, 1.29, -0.7, 1.7, 3.4], "r²SCAN+rVV10": [0.62, 1.42, -2.1, 0.6, 2.5], "optB88-vdW": [0.55, 1.27, -0.4, 1.9, 3.6], "RPBE": [0.44, 1.17, 0.6, 2.8, 4.4], "bonds_at_the_saddle": "O–C 2.00 Å", "log10_prefactor": 13.1}, {"step": "CF2O* → CF2O(g)", "times": "1/2", "rev-vdW-DF2": [0.88, 0.88, 8.1, 9.6, 10.7], "r²SCAN+rVV10": [1.12, 1.12, 5.5, 7.5, 8.9], "optB88-vdW": [0.91, 0.91, 7.7, 9.3, 10.4], "RPBE": [-0.01, 0.0, 13.0, 13.1, 13.1], "log10_prefactor": 17.3}]}, {"dose": "Zn(C2H5)2", "sum": "3/2 Zn(C2H5)2(g) → 3/2 Zn* + 5/2 C2H6(g) + 1/2 C2*", "steps": [{"step": "Zn(C2H5)2(g) → Zn(C2H5)* + C2H5*", "times": "3/2", "note": "No minimum was found for Zn(C2H5)2*, whose pieces stand for it.", "rev-vdW-DF2": [-2.38, 0.0, 4.9, 4.8, 4.8], "r²SCAN+rVV10": [-2.72, 0.0, 4.9, 4.8, 4.8], "optB88-vdW": [-2.3, 0.0, 4.9, 4.8, 4.8], "RPBE": [-1.11, 0.0, 4.9, 4.8, 4.8]}, {"step": "C2H5* → C2H4* + H*", "times": "1/2", "rev-vdW-DF2": [-0.46, 0.22, 11.5, 11.7, 11.9], "r²SCAN+rVV10": [-0.55, 0.18, 12.0, 12.1, 12.2], "optB88-vdW": [-0.34, 0.33, 10.4, 10.8, 11.1], "RPBE": [-0.21, 0.41, 9.6, 10.1, 10.5], "bonds_at_the_saddle": "C–H 1.49 Å", "log10_prefactor": 13.7}, {"step": "C2H4* → CH2CH* + H*", "times": "1/2", "rev-vdW-DF2": [-0.31, 0.28, 11.2, 11.6, 11.8], "r²SCAN+rVV10": [-0.35, 0.28, 11.3, 11.6, 11.9], "optB88-vdW": [-0.27, 0.32, 10.9, 11.3, 11.6], "RPBE": [-0.28, 0.3, 11.1, 11.5, 11.7], "bonds_at_the_saddle": "C–H 1.57 Å", "log10_prefactor": 14.1}, {"step": "CH2CH* → CH2C* + H*", "times": "1/2", "rev-vdW-DF2": [-0.52, 0.1, 12.7, 12.8, 12.9], "r²SCAN+rVV10": [-0.57, 0.09, 12.8, 12.9, 13.0], "optB88-vdW": [-0.5, 0.12, 12.5, 12.7, 12.8], "RPBE": [-0.49, 0.11, 12.7, 12.8, 12.8], "bonds_at_the_saddle": "C–H 1.52 Å", "log10_prefactor": 13.7}, {"step": "CH2C* → CHC* + H*", "times": "1/2", "rev-vdW-DF2": [-0.1, 0.81, 6.2, 7.5, 8.4], "r²SCAN+rVV10": [-0.18, 0.77, 6.6, 7.8, 8.7], "optB88-vdW": [0.03, 0.94, 4.8, 6.3, 7.4], "RPBE": [0.05, 0.93, 4.9, 6.4, 7.4], "bonds_at_the_saddle": "C–H 1.48 Å", "log10_prefactor": 14.6}, {"step": "CHC* → C2* + H*", "times": "1/2", "rev-vdW-DF2": [0.48, 1.31, 0.7, 2.9, 4.5], "r²SCAN+rVV10": [0.42, 1.31, 0.7, 2.9, 4.5], "optB88-vdW": [0.52, 1.35, 0.3, 2.6, 4.2], "RPBE": [0.55, 1.37, 0.0, 2.4, 4.0], "bonds_at_the_saddle": "C–H 1.60 Å", "log10_prefactor": 14.4}, {"step": "Zn(C2H5)* + H* → Zn* + C2H6*", "times": "3/2", "rev-vdW-DF2": [-0.11, 1.32, -0.8, 1.6, 3.2], "r²SCAN+rVV10": [-0.02, 1.35, -1.1, 1.3, 3.0], "optB88-vdW": [-0.17, 1.35, -1.1, 1.3, 3.0], "RPBE": [0.08, 1.58, -3.7, -0.8, 1.2], "bonds_at_the_saddle": "Zn–C 2.20 Å, C–H 1.63 Å", "log10_prefactor": 13.1}, {"step": "C2H5* + H* → C2H6*", "rev-vdW-DF2": [0.32, 0.92, 4.0, 5.8, 7.1], "r²SCAN+rVV10": [0.44, 1.02, 2.9, 4.9, 6.3], "optB88-vdW": [0.13, 0.83, 5.0, 6.6, 7.8], "RPBE": [-0.08, 0.78, 5.5, 7.1, 8.2], "bonds_at_the_saddle": "C–H 1.58 Å", "log10_prefactor": 13.9}, {"step": "C2H6* → C2H6(g)", "times": "5/2", "rev-vdW-DF2": [0.27, 0.27, 11.6, 12.0, 12.2], "r²SCAN+rVV10": [0.38, 0.38, 10.5, 11.0, 11.4], "optB88-vdW": [0.32, 0.32, 11.1, 11.5, 11.8], "RPBE": [-0.26, 0.0, 13.0, 13.1, 13.1], "log10_prefactor": 14.3}]}]}, "competing_reactions": {"fastest_steps_of_each_reactant_and_ligand": {"RuOF4*": [{"step": "RuOF4* + Zn* → RuOF3* + ZnF*", "note": "Its top is the highest of several saddles.", "rev-vdW-DF2": [-0.53, 0.0, 12.8, 12.8, 12.7], "r²SCAN+rVV10": [-0.54, 0.0, 12.8, 12.7, 12.7], "optB88-vdW": [-0.55, 0.0, 13.0, 13.0, 13.0], "RPBE": [-1.02, 0.0, 12.8, 12.7, 12.7], "bonds_at_the_saddle": "Ru–F 2.10 Å, F–Zn 2.19 Å", "log10_prefactor": 12.8}, {"step": "RuOF4* → RuF4* + O*", "rev-vdW-DF2": [-0.75, 0.06, 12.2, 12.3, 12.3], "r²SCAN+rVV10": [-0.9, 0.02, 12.5, 12.6, 12.6], "optB88-vdW": [-0.83, 0.05, 12.3, 12.4, 12.4], "RPBE": [-0.64, 0.04, 12.3, 12.4, 12.5], "bonds_at_the_saddle": "Ru–O 2.46 Å", "log10_prefactor": 12.8}, {"step": "RuOF4* + Zn(C2H5)* → RuOF3* + Zn(C2H5)F*", "rev-vdW-DF2": [-0.35, 0.16, 11.9, 12.2, 12.4], "r²SCAN+rVV10": [-0.43, 0.17, 11.8, 12.1, 12.3], "optB88-vdW": [-0.39, 0.11, 12.4, 12.6, 12.8], "RPBE": [-0.36, 0.1, 12.6, 12.7, 12.9], "bonds_at_the_saddle": "Ru–F 2.33 Å, Zn–F 3.16 Å", "log10_prefactor": 13.6}, {"step": "RuOF4* → RuOF4(g)", "rev-vdW-DF2": [4.61, 4.61, -31.1, -22.7, -16.8], "r²SCAN+rVV10": [5.4, 5.4, -39.6, -29.7, -22.7], "optB88-vdW": [4.69, 4.69, -32.0, -23.4, -17.4], "RPBE": [2.98, 2.98, -13.8, -8.4, -4.6], "log10_prefactor": 17.8}], "C2H5*": [{"step": "C2H5* → CH3CH* + H*", "rev-vdW-DF2": [-0.45, 0.23, 11.6, 11.9, 12.1], "r²SCAN+rVV10": [-0.49, 0.23, 11.7, 11.9, 12.1], "optB88-vdW": [-0.38, 0.29, 11.0, 11.4, 11.6], "RPBE": [-0.38, 0.28, 11.1, 11.5, 11.7], "bonds_at_the_saddle": "C–H 1.54 Å", "log10_prefactor": 13.9}, {"step": "C2H5* → C2H4* + H*", "values": "as above"}, {"step": "C2H5* → CH2* + CH3*", "rev-vdW-DF2": [-0.36, 0.95, 4.2, 5.9, 7.0], "r²SCAN+rVV10": [-0.47, 0.98, 3.9, 5.6, 6.8], "optB88-vdW": [-0.24, 0.99, 3.8, 5.5, 6.7], "RPBE": [-0.11, 1.09, 2.8, 4.6, 6.0], "bonds_at_the_saddle": "C–C 2.01 Å", "log10_prefactor": 14.2}]}, "the_precursor_alone": {"about": "One dose and purge of the precursor on the clean face at 400 °C, in rev-vdW-DF2's simulation.", "gases_given_off_less_taken_up_per_nm2": {"RuOF4(g)": -13, "RuF4(g)": 11, "RuOF3(g)": 1.0, "O2(g)": 0.063}, "left_on_each_nm2": {"O*": 12, "F*": 4.1}, "doubt": "For its gases to leave at 400 °C, the model's crowding has to weaken their binding: RuF4's by at least 1.4 eV and RuOF3's by at least 1.8 eV. On a real face they may stay, or react in another way.", "one_of_its_routes": "RuOF4(g) → RuF4(g) + O*", "steps": [{"step": "RuOF4(g) → RuOF4*", "values": "as above"}, {"step": "RuOF4* → RuF4* + O*", "values": "as above"}, {"step": "RuF4* → RuF4(g)", "rev-vdW-DF2": [4.07, 4.07, -24.4, -17.0, -11.8], "r²SCAN+rVV10": [4.28, 4.28, -26.6, -18.8, -13.4], "optB88-vdW": [4.19, 4.19, -25.6, -18.0, -12.7], "RPBE": [2.42, 2.42, -6.8, -2.5, 0.6], "log10_prefactor": 18.8}]}, "by_thermodynamics": {"about": "Each reactant's most favourable overall reaction by itself or with the film, whatever its rate, among the calculated solids and this network's gases, by rev-vdW-DF2's free energy at 300 °C.", "RuOF4": {"reaction": "1/2 Ru(s) + RuOF4(g) → 1/2 RuO2(s) + RuF4(g)", "electronic energy, and free energy at 200, 300 and 400 °C with each gas at 1 bar, in eV": {"rev-vdW-DF2": [0.01, -0.09, -0.11, -0.13], "r²SCAN+rVV10": [-0.68, -0.78, -0.8, -0.82], "optB88-vdW": [-0.16, -0.26, -0.28, -0.3], "RPBE": [0.09, -0.01, -0.03, -0.05]}, "agreement": "The functionals agree on the sign at 300 °C, where they differ by up to 0.77 eV, or 252% of its mean size."}, "Zn(C2H5)2": {"reaction": "1/3 Ru(s) + Zn(C2H5)2(g) → 1/3 RuZn3(s) + 3/2 C(s) + 5/2 CH4(g)", "electronic energy, and free energy at 200, 300 and 400 °C with each gas at 1 bar, in eV": {"rev-vdW-DF2": [-2.44, -3.19, -3.33, -3.46], "r²SCAN+rVV10": [-2.72, -3.47, -3.61, -3.74], "optB88-vdW": [-2.44, -3.19, -3.33, -3.46], "RPBE": [-2.0, -2.76, -2.9, -3.03]}, "agreement": "The functionals agree on the sign at 300 °C, where they differ by up to 0.71 eV, or 22% of its mean size."}}, "decomposition_in_the_gas": {"method": "Single points in Gaussian bases in our DFT code, on PBE0-D3(BJ) structures, for the single steps that a search with the learned potential OrbMol-v2 found likeliest. Saddles have transition-state theory's rates, and bonds that break without one a ceiling, from rejoining at every collision. The rates are for 10 Pa of the vapour in 100 Pa of N2, and are forward ones alone, so less is lost where the products rejoin. Surfaces, chains and routes of several steps aren't counted, and can be far faster. Against 5 measured rates of silanes' and aluminium alkyls' eliminations at high pressure, the rates were off by a mean factor of 18.1 in ωB97M-V, 19.8 in PBE0-D3(BJ) and 86.0 in r²SCAN-D4. As free-energy barriers, in ωB97M-V, 8 differences between them of over 0.2 eV (0.68 on average) were 29% off, and 100% had the right sign. So ωB97M-V missed our pass mark (tenfold, with differences under 50% off and 85% right in sign). No transition metal's rate was checked, nor the slowing at low pressure. These rates aren't in the simulation.", "RuOF4": {"fastest_at_400_°C": "RuOF4 → RuOF3 + F", "log10 of a ceiling on the calculated channels' forward rate per second at 200, 300 and 400 °C": {"ωB97M-V": [-12.8, -8.1, -4.8], "PBE0-D3(BJ)": [-13.3, -8.5, -5.2], "r²SCAN-D4": [-17.9, -12.1, -8.2], "ωB97M(2)": [-15.1, -9.9, -6.4], "CCSD(T)": [-14.0, -9.0, -5.7]}}, "Zn(C2H5)2": {"fastest_at_400_°C": "Zn(C2H5)2 → Zn(C2H5) + C2H5", "doubts": ["The total lacks Zn(C2H5)2 → Zn(CH3CH) + C2H6, which has no rate but may be faster."], "log10 of a ceiling on the calculated channels' forward rate per second at 200, 300 and 400 °C": {"ωB97M-V": [-8.5, -4.7, -1.7], "PBE0-D3(BJ)": [-8.0, -4.0, -0.7], "r²SCAN-D4": [-6.4, -2.9, 0.0], "ωB97M(2)": [-8.7, -5.0, -2.1], "CCSD(T)": [-8.4, -4.7, -2.1]}}}}, "simulated_growth": {"about": "Simulated every 25 °C. Growth is the metal's atoms a nm² in the last cycle, and counts from 0.15. It's unlimited, as in chemical vapour deposition, if it's over 30 or if a dose of the precursor by itself still deposits over a quarter as much after 200 to 1,900 s of it, on the shared steps, which lack any traps or routes that this cycle's add. That deposit may then still be changing, by tenfold or more. What one reactant deposits otherwise is named at about that share, and etching is a net loss of the metal. Such rates assume an endless supply of gas. Self-limited growth needn't be saturated, since the cycle may clear the residues that stop a reactant by itself. A window is where growth is self-limited, the metal's share of the deposit is within 9 at.% of the film's, the precursor doesn't go on depositing with its residues, and no foreign solid is named. One is named only if it's favoured at the end of every dose (in unlimited growth, of the precursor's), among the elements and the incomplete set of compounds, nearly all binary, that were calculated. The face also has to hold over one atom a nm² of each of its foreign elements, even if only in whole ligands, so a solid may be favoured within a window too. Of several, the one that gains most for each of its atoms is named, though another may be more stable. Where the cycles swing, and no solid passes that test in all of them, one that passes it in over half of them is named. Wherever growth passed those tests as self-limited, up to five cycles were also run with the precursor's dose 100 times as long, and likewise with that of any co-reactant with Al or Zn. The precursor's part of a deposit is its metal, and that co-reactant's is all the rest. Unless that part was then under 4.5 atoms a nm², or under 7.5 times the usual growth, whole runs followed with the dose 10 and 100 times as long, and one that swings gives its mean. A rise from one length to the next is steep if each usual dose's length adds over 0.15 atoms a nm², and over a quarter of the usual growth. Growth doesn't count as self-limited where that part passes 45 atoms a nm² (80 for the precursor on a metal, with a co-reactant of Si or B, or with one of Al or Zn where the precursor alone deposits under 0.15) with or after a steep rise, even if it then levels off. Where the hundredfold dose gave under 45, but over 13.5 and over 22.5 times the usual growth, a dose 1,000 times as long was run too, which counts only if its own rise is steep. All those runs start from the clean face, which a longer dose can poison sooner, so a rise can be missed. The amounts are given up to 400 °C, and not for the further runs. All four functionals put every checked deposition from a halide, a carbonyl or RuO4 too far uphill, by about half of its enthalpy's mean size, so a lack of growth, or etching, may be false even where they agree.", "doubt": "In r²SCAN+rVV10 the equations couldn't be integrated at some temperatures up to 400 °C, which count as giving no growth. RuF4 (which is assumed to be as volatile as RhF4) or RuOF3 (which is assumed to be as volatile as MoOF3) or Zn or ZnF2 leaves as fast as its vapour pressure in the model allows at 100 to 125 and 275 to 350 °C in rev-vdW-DF2; 175 to 200 and 325 to 650 °C in r²SCAN+rVV10; 150 to 175 and 325 to 350 °C in optB88-vdW. That rate is an upper bound, and the pressure can be several powers of ten off, so any etching, onset or end of growth there is unsure. Such swings need the model's uniform layer, and may not be real. Up to 400 °C the film is etched as RuOF3 (which is assumed to be as volatile as MoOF3) in only some functionals (400 °C in RPBE), so that may be their error. Whether rev-vdW-DF2 has a window rests on which adsorbates are assumed to crowd each other.", "rev-vdW-DF2": {"°C": [100, 150, 200, 250, 300, 350, 400], "Ru in a cycle": [0, 0, 0, 0], "Ru from the precursor alone": [0, 0, 0, 0, 0, 0, 0], "where_the_layer_swings_from_cycle_to_cycle_so_that_the_last_ones'_mean_is_given": "275 °C", "at_325_°C_where_the_cycles_give_no_growth": {"left_on_each_nm2": {"Zn*": 14, "C2*": 3.2, "CHC*": 1.9, "CH*": 1.8}, "most_limiting_step": "RuOF* → RuO* + F*, in the dose and purge of RuOF4. Its barrier on the bare face is 0.83 eV. Made ten times faster both ways, it raises the growth a few cycles later from 0.14 to 0.7, the most of 56 tried that pile up no residue. Over the last 20 of 200 more cycles the mean growth is 0.7 with that haste, and 0.14 without."}}, "r²SCAN+rVV10": {"outcomes": {"50 to 75 °C": "no growth of Ru, with solid ZnO favoured; the co-reactant by itself, from the clean face, goes on depositing its own metal", "100 to 150 °C": "no growth of Ru, with solid C favoured; the co-reactant by itself, from the clean face, goes on depositing its own metal", "175 to 200 °C": "no growth of Ru, with solid ZnF2 favoured; the co-reactant by itself, from the clean face, goes on depositing its own metal", "225 °C": "no growth of Ru, with solid RuO2 favoured; the co-reactant by itself, from the clean face, goes on depositing its own metal", "250 to 275 °C": "no growth of Ru, with solid ZnF2 favoured; the co-reactant by itself, from the clean face, goes on depositing its own metal", "300 °C": "the equations couldn't be integrated", "375 to 450 °C": "the cycles deposit an excess of the co-reactant's metal, off the film's composition, with solid C favoured; the co-reactant by itself, from the clean face, goes on depositing its own metal", "475 to 625 °C": "the cycles deposit an excess of the co-reactant's metal, off the film's composition; the co-reactant by itself, from the clean face, goes on depositing its own metal", "650 °C": "growth; the deposit rises steeply with a longer dose of Zn(C2H5)2, to several layers"}, "°C": [100, 150, 200, 250, 350, 400], "Ru in a cycle": [0, 0, 0, 0], "Zn in a cycle": [0, -0.0099, -0.049, 0, 27000, 110000], "Ru from the precursor alone": [0, 0, 0, 0, 0, 0], "atoms from Zn(C2H5)2 alone, in one dose after a long exposure of the clean face": [310, 320, 4200, 7100, 38000, 120000], "earlier_cycles_that_did_grow_where_the_last_doesn't,_if_ten_or_more": {"200 °C": 10}, "at_275_°C_where_the_cycles_give_no_growth": {"left_on_each_nm2": {"O*": 16, "Zn*": 16, "ZnF2*": 4.4}}}, "optB88-vdW": {"°C": [100, 150, 200, 250, 300, 350, 400], "Ru in a cycle": [0, 0, 0, 0], "Ru from the precursor alone": [0, 0, 0, 0, 0, 0, 0], "earlier_cycles_that_did_grow_where_the_last_doesn't,_if_ten_or_more": {"175 °C": 18}, "at_300_°C_where_the_cycles_give_no_growth": {"left_on_each_nm2": {"Zn*": 13, "C2*": 2.6, "CHC*": 1.9, "CF*": 1.8}, "most_limiting_step": "RuOF* → RuO* + F*, in the dose and purge of RuOF4. Its barrier on the bare face is 0.82 eV. Made ten times faster both ways, it raises the growth a few cycles later from 0.051 to 0.3, the most of 68 tried that pile up no residue. Over the last 20 of 200 more cycles the mean growth is 0.3 with that haste, and 0.051 without."}}, "RPBE": {"outcomes": {"50 to 325 °C": "no growth of Ru, with solid RuO2 favoured", "350 °C": "no growth of Ru", "375 to 650 °C": "etching"}, "°C": [100, 150, 200, 250, 300, 350, 400], "Ru in a cycle": [0, 0, 0, 0, 0, 0, -1.1], "Ru from the precursor alone": [0, 0, 0, 0, 0, -0.017], "where_the_layer_swings_from_cycle_to_cycle_so_that_the_last_ones'_mean_is_given": "375 °C", "at_350_°C_where_the_cycles_give_no_growth": {"left_on_each_nm2": {"F*": 12, "O*": 0.91}}}, "rev-vdW-DF2, if every adsorbate crowds every other": {"50 to 425 °C": "no growth of Ru, with solid RuO2 favoured", "450 to 575 °C": "no growth of Ru", "600 to 650 °C": "self-limited growth"}, "rev-vdW-DF2, if a metal atom can join or leave the film with one halogen, as at a kink": {"50 °C": "no growth of Ru, with solid C favoured; the co-reactant by itself, from the clean face, goes on depositing its own metal", "75 to 125 °C": "no growth of Ru, with solid C favoured", "150 to 200 °C": "no growth of Ru, with solid ZnF2 favoured", "225 to 250 °C": "no growth of Ru, with solid C favoured", "275 to 325 °C": "self-limited growth, with solid C favoured", "350 to 525 °C": "self-limited growth", "550 to 650 °C": "etching"}}, "one_simulated_cycle": {"about": "Only the largest amounts are given.", "doses": [{"dose": "RuOF4", "gases_given_off_less_taken_up": {"RuOF4(g)": -46, "RuF4(g)": 24, "RuOF3(g)": 20, "CF2O(g)": 6.5, "CO(g)": 5.6, "ZnF2(g)": 4.2, "HF(g)": 0.73}, "left_after_its_purge": {"O*": 13, "F*": 2.9}}, {"dose": "Zn(C2H5)2", "gases_given_off_less_taken_up": {"C2H4(g)": 740000, "H2(g)": 380000, "Zn(C2H5)2(g)": -380000, "Zn(g)": 380000, "C2H2(g)": 12000, "C2H6(g)": 5900, "CO(g)": 7.4}, "left_after_its_purge": {"C2*": 5.5, "Zn*": 4.2, "CH*": 0.4, "C*": 0.059}}]}, "simulated_window_up_to_400_°C": {"rev-vdW-DF2": "350 to 400 °C", "r²SCAN+rVV10": "none", "optB88-vdW": "none", "RPBE": "none", "agreement": "The functionals disagree on whether there is one.", "rev-vdW-DF2, if every adsorbate crowds every other": "none", "rev-vdW-DF2, if the steps whose tops weren't found have no barrier": "350 to 400 °C", "rev-vdW-DF2, if a metal atom can join or leave the film with one halogen, as at a kink": "350 to 400 °C", "caveat": "Within rev-vdW-DF2's window, a long dose of the precursor by itself favours solid RuO2. It might go on decomposing on that solid, which the model can't show, so a real window may end far lower.", "solids_within_a_cycle": "The model keeps such atoms on top, for another dose to remove, so a real film may be less pure, or that solid.", "self-limited growth, without the window's other conditions": {"rev-vdW-DF2": "350 to 400 °C", "r²SCAN+rVV10": "none", "optB88-vdW": "325 to 350 °C", "RPBE": "none"}}}